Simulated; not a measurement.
{"formula": "NH4SbCl6", "space_group": "C2/c", "property": "Bader charges", "method": {"name": "r²SCAN+rVV10, with Bader's analysis of the density", "program": "our DFT code", "known_error": "In our tests on over 100 crystals, our DFT code's and VASP's mean charges of an element differed by 0.01 e in the median, and by about 0.3 e at most, in perchlorates, where our DFT code's match a calculation with all the electrons."}, "notes": ["A Bader charge is not an oxidation state: in a salt it's usually smaller, and in an alloy it also counts how the atoms share the space.", "Our own script averages the atoms' charges, and gives any maximum of the density on a bond between two like atoms of a non-metal or metalloid to those atoms.", "The values leave out spin–orbit coupling.", "The remaining notes are on the crystal's structure and ground state.", "In a crystal of molecules, the gap in r²SCAN+rVV10 was typically 35 to 45% narrower than by G₀W₀ in our tests."], "values": {"mean_charges_e": {"N": -1.13, "H": 0.49, "Sb": 2.36, "Cl": -0.53}, "mean_basin_volumes_Å3": {"N": 15.9, "H": 3.0, "Sb": 12.2, "Cl": 29.5}}, "structure": {"cell": {"a": 11.952, "b": 6.213, "c": 11.878, "beta": 99.92}, "sites": [["N", "4e", 0, 0.0964, 0.25], ["H", "8f", 0.0261, 0.0007, 0.3198], ["H", "8f", 0.0663, 0.1911, 0.2347], ["Sb", "4c", 0.25, 0.25, 0], ["Cl", "8f", 0.0785, 0.3907, 0.8902], ["Cl", "8f", 0.1475, 0.0651, 0.5345], ["Cl", "8f", 0.2052, 0.4135, 0.1695]], "relaxed_in": "r²SCAN+rVV10", "starting_structure": "a measured one from the Crystallography Open Database"}, "ground_state": {"method": "r²SCAN+rVV10", "program": "our DFT code", "energy_above_hull_meV_per_atom": 0, "magnetic_order": "none"}, "run_times": {"this_property": ["Our DFT code, r²SCAN+rVV10 single point with Bader charges (24 atoms, 100 k-points): 14 s on 16 vCPUs (AMD EPYC)."]}}